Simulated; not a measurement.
{"formula": "RbNaTcBr6", "space_group": "P-31c", "property": "relaxed structure and formation energy", "method": {"name": "r²SCAN+rVV10", "program": "dft"}, "notes": ["A learned potential took the relaxation's first steps, and DFT finished it. No distortion of lower symmetry was looked for, except any that an order of spins or orbitals brings, so the crystal may be unstable against one.", "The hull is built from a list of measured and predicted phases of these elements, in the same method. Most of those were relaxed by a learned potential and then loosely by DFT, which in a few left the potential's cell as it was.", "In our tests the cohesive energies of 22 transition metals missed by 0.4 eV per atom on average, and a compound carries its elements' errors in proportion.", "The density takes Tc's mass number as 98.", "The formation energy is relative to bcc Rb, bcc Na, hcp Tc and solid Br₂.", "Our list of phases has no other structure of this formula, so none was compared.", "Technetium has no stable isotope, so this crystal is radioactive.", "Its gap is called direct or indirect in the zone of the magnetic cell, which is twice as large as the crystal's primitive cell and folds its bands.", "Without a U, the gap in r²SCAN+rVV10 of a compound with moments on an open d shell can be several times too narrow.", "r²SCAN+rVV10 can choose the wrong magnetic order, or give one to a crystal that really has none."], "structure": {"cell": {"a": 7.196, "c": 13.913}, "sites": [["Rb", "2b", 0, 0, 0], ["Na", "2c", "1/3", "2/3", 0.25], ["Tc", "2d", "2/3", "1/3", 0.25], ["Br", "12i", 0.0409, 0.3913, 0.6439]], "relaxed_in": "r²SCAN+rVV10", "before_relaxation": {"source": "a calculated one from the Alexandria database", "space_group": "P-31c", "cell": {"a": 7.37, "c": 14.562}, "sites": [["Rb", "2b", 0, 0, 0], ["Na", "2c", "1/3", "2/3", 0.25], ["Tc", "2d", "2/3", "1/3", 0.25], ["Br", "12i", 0.0459, 0.3944, 0.6483]]}}, "values": {"formation_energy_eV_per_atom": -1.15, "energy_above_hull_meV_per_atom": 64, "cohesive_energy_eV_per_atom": 3.1, "band_gap_eV": 2.02, "gap_is_direct": true, "least_direct_gap_eV": 2.02, "density_g_per_cm3": 3.65, "volume_Å3_per_atom": 34.66, "magnetic_order": "antiferromagnetic", "kind_of_order_is_decided_in_this_method": true, "net_moment_μB_per_formula_unit": 0.0, "dimensions_of_bonding": 3, "is_polar": false, "nearest_neighbours_Å": {"Tc–Br": 2.52, "Na–Br": 2.91, "Rb–Br": 3.35}, "neighbours": {"Rb": "6 Br at 3.35 Å [RbBr₆ octahedron]", "Na": "6 Br at 2.91 Å [NaBr₆ octahedron, angles 74 to 97°]", "Tc": "6 Br at 2.52 Å [TcBr₆ octahedron, angles 87 to 94°]", "Br": "1 Tc at 2.52 Å, 1 Na at 2.91 Å and 1 Rb at 3.35 Å"}, "lowest_mixture_of_other_formulas": [{"formula": "Rb2TcBr6", "space_group": "Fm-3m", "share_of_atoms": 0.5, "formation_energy_eV_per_atom": -1.314, "structure_is_by_analogy": true}, {"formula": "TcBr4", "space_group": "Pbca", "share_of_atoms": 0.278, "formation_energy_eV_per_atom": -0.566, "structure_is_from": "the Materials Project"}, {"formula": "NaBr", "space_group": "Fm-3m", "share_of_atoms": 0.222, "formation_energy_eV_per_atom": -1.8, "structure_is_from": "the Materials Project"}], "energy_above_that_mixture_meV_per_atom": 64}, "notes_on_the_results": {"notes": ["Through its 6 Br, Na shares edges with 3 Tc. Through its 6 Br, Tc shares edges with 3 Na. That count leaves out Rb."], "on_the_method": {"known_error": "On compounds with a large volume per atom in our tests, it missed measured formation enthalpies by 0.06 eV per atom and volumes by 1.7% on average. Its competing phases and elements may have used any of our builds. Put on one zero, their energies agreed within 0.13 meV per atom in nine of ten, but about one magnetic run in fifty ended in another state."}}, "run_times": {"relaxation_and_ground_state": ["The learned potential PET-MAD, first guess at the structure, which DFT may not use (18 atoms): 11 s on 4 vCPUs (AMD EPYC).", "r²SCAN+rVV10 single point, 10 runs (spin-polarised): from 7 s (18 atoms, 32 k-points) to 32 s (36 atoms, 54 k-points) on 16 vCPUs, summing to 2.9 min.", "r²SCAN+rVV10 single point (18 atoms, 32 k-points, light settings): 16 s on 4 vCPUs (Intel Xeon).", "r²SCAN+rVV10 relaxation, 2 runs (18 atoms, 32 k-points, spin-polarised): 17 s (2 steps) and 28 s (7 steps) on 16 vCPUs (Intel Xeon).", "r²SCAN+rVV10 single point with band energies, 2 runs (36 atoms, 54 k-points, spin-polarised): 2.2 min (bands at 25 k-points) and 3.2 min (bands at 62 k-points) on 16 vCPUs (Intel Xeon).", "Together these used 2.4 vCPU-hours."]}}